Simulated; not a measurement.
{"formula": "Ag2MnInSe4", "space_group": "I-4", "property": "plasma frequency and Fermi velocity", "method": {"name": "r²SCAN+rVV10", "program": "The DFT code and BoltzTraP2 26.3.1", "known_error": "In our tests on 28 metals, its plasma frequencies missed the measured ones by 13% in the median and were mostly too high, most of all in the magnets Fe and FeSn, at 1.7 and 2.6 times the measured."}, "notes": ["BoltzTraP2 interpolated the bands from 146 irreducible k-points. The sums over the Fermi surface are at 300 K, without spin–orbit coupling. The plasma frequency is Drude's, unscreened. All electrons are taken to have one mean free path λ, which isn't calculated. Correlations that make electrons heavier are left out.", "These are the figures of the magnetic order that is given, and can change much with that order.", "The remaining notes are on the crystal's structure and ground state.", "Without a U, r²SCAN+rVV10 can turn an insulating sulfide or selenide with moments into a metal, as r²SCAN did GaV₄S₈ in our tests, though most such metals had no gap in HSE06 either.", "r²SCAN+rVV10 can give a metal moments that are too large, or that the real one lacks, and can choose the wrong order."], "caution": "The crystal's structure or ground state is in some doubt; see the notes after the results.", "structure": {"cell": {"a": 6.005, "c": 11.556}, "sites": [["Ag", "2a", 0, 0, 0], ["Ag", "2c", 0, 0.5, 0.25], ["Mn", "2b", 0, 0, 0.5], ["In", "2d", 0, 0.5, 0.75], ["Se", "8g", 0.2385, 0.2404, 0.6201]], "relaxed_in": "r²SCAN+rVV10", "starting_structure": "a calculated one from the Alexandria database"}, "values": {"plasma_frequency_eV": 2.14, "rms_fermi_velocity_1e5_m_per_s": 3.24, "resistivity_times_mean_free_path_1e-16_ohm_m2": 40.2, "lowest_plasma_frequency_eV": 2.11, "highest_plasma_frequency_eV": 2.2, "resistivity_times_mean_free_path_along_best_axis_1e-16_ohm_m2": 39.5, "resistivity_times_mean_free_path_along_worst_axis_1e-16_ohm_m2": 40.5, "spin_polarisation_of_current_percent": 100}, "ground_state": {"method": "r²SCAN+rVV10", "program": "dft", "energy_above_hull_meV_per_atom": 57, "magnetic_order": "ferromagnetic"}, "notes_on_the_results": {"notes": ["The plasma frequency is 2.11 eV in the ab plane and 2.20 along c, with a root mean square of 2.14.", "The resistivity times λ is 40.5 × 10⁻¹⁶ Ω m² in the ab plane and 39.5 along c, with a harmonic mean of 40.2.", "The mean plasma frequency is 2.14 eV for the majority spin and 0.00 eV for the minority spin, which add in squares. In these sums the two spins have 0.44 and 0.00 states per eV and atom. With one relaxation time, the current's spin polarisation is 100%, in favour of the majority spin.", "The remaining notes are on the crystal's structure and ground state.", "The Mn ions lie on a symmetry axis and, by a rough count from the net moment, may have their d level partly filled. Uniform strains that split it led to no clearly lower state, but no run started from a Jahn–Teller distortion that alternates from ion to ion. So r²SCAN+rVV10 could have missed a gap that needs such a distortion, or an order of the orbitals or charges."]}, "run_times": {"this_property": ["r²SCAN+rVV10 single point with band energies, 3 runs (8 atoms, 432 k-points, spin-polarised): from 28 s (bands at 67 k-points) to 59 s (bands at 320 k-points) on 16 vCPUs (AMD EPYC), summing to 1.9 min.", "BoltzTraP2, band interpolation and Boltzmann transport, 2 runs (8 atoms): 3 s (5 bands, 146 irreducible k-points) and 4 s (6 bands, 67 irreducible k-points) on 4 vCPUs (AMD EPYC).", "Together these used 32 vCPU-minutes."]}}